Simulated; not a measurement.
{"formula": "Y5Ir2O12", "space_group": "C2/m", "property": "vacancy", "of": {"defect": "Ir vacancy", "charge": 0}, "method": {"name": "r²SCAN supercell, relaxed in a fixed cell", "program": "dft", "known_error": "In 25 pure metals the vacancy's energy was 0.3 eV from the measured one on average and up to 1.1 eV off, and five vacancies other than O's in compounds with a gap were 0.2 to 1.1 eV too low; no alloy or metallic compound was checked, and of magnetic compounds only two oxides, whose O vacancies were 0.3 and 0.9 eV too high."}, "notes": ["Those differ slightly, which adds to the error of any difference between the runs, and can by itself fail a check.", "It is in an antiferromagnetic supercell of 114 atoms that repeats every 11.1 Å.", "In the compound the chemical potential of Ir is at most its element's, and wherever it is lower, the vacancy costs less by as much.", "Only the neutral defect was calculated, though in a crystal with a gap a charged one may cost less.", "The values leave out spin–orbit coupling.", "The remaining notes are on the crystal's structure and ground state.", "The magnetic orders were compared without spin–orbit coupling, which is strong on Ir, and can change which is lowest.", "r²SCAN can choose the wrong magnetic order, or give one to a crystal that really has none."], "caution": "The crystal's structure or ground state is in some doubt; see the notes after the results.", "values": {"formation_energy_with_its_atom_put_in_its_element_eV": 3.17, "the_same_with_no_atom_moved_eV": 6.63, "element_as": "fcc Ir (space group Fm-3m)", "change_of_net_moment_muB": null}, "structure": {"cell": {"a": 12.3, "b": 5.955, "c": 7.185, "beta": 107.09}, "sites": [["Y", "2a", 0, 0, 0], ["Y", "4i", 0.3008, 0, 0.1388], ["Y", "4i", 0.3073, 0, 0.6694], ["Ir", "4h", 0, 0.2477, 0.5], ["O", "4i", 0.0001, 0, 0.32], ["O", "4i", 0.4999, 0, 0.6863], ["O", "8j", 0.152, 0.2492, 0.0735], ["O", "8j", 0.1656, 0.2655, 0.5844]], "relaxed_in": "r²SCAN", "starting_structure": "a calculated one from the Alexandria database"}, "ground_state": {"method": "r²SCAN", "program": "dft", "energy_above_hull_meV_per_atom": 9, "magnetic_order": "antiferromagnetic"}, "notes_on_the_results": {"notes": ["Relaxing moves the nearest atoms: 6 O by 0.11 to 0.31 Å outwards.", "It has a net moment of 1.73 μB. This cell's electrons don't divide between the spins in whole numbers, as a lone defect's would, so its moment is unsure. The crystal's gap in r²SCAN is 0.25 eV, and the vacancy leaves 7.0 empty states in it, about 0.1 eV above the valence band. Electrons or holes crowd the band of so small a cell, and an estimate of that, 0.05 eV, has been taken off the energy.", "The vacancy is set against the supercell relaxed without it, which lies 0.02 eV above the undistorted crystal. A learned potential (PET-OMat) gave DFT its first guess, and found no other low minimum by pushing the atoms around this vacancy. From the undistorted crystal, DFT reached the same energy. Ten further starting structures for DFT had a new bond or two between the vacancy's anions, or one anion moved into the empty site. Those gave no clearly lower form. Also relaxed: the same site from a starting structure with bonded anions, 1.98 eV higher (its largest move is O's 0.73 Å and its shortest new contact is O–O at 1.48 Å); the same site from a starting structure with bonded anions, 2.01 eV higher (its largest move is O's 0.72 Å and its shortest new contact is O–O at 1.48 Å); the same site from a starting structure with bonded anions, 2.90 eV higher (its largest move is O's 0.68 Å and its shortest new contact is O–O at 1.45 Å); the same site from a starting structure with bonded anions, 3.11 eV higher; the same site from a starting structure with an anion in the empty site, 3.56 eV higher; the same site from a starting structure with bonded anions, 5.84 eV higher; the same site from a starting structure with bonded anions, 6.44 eV higher.", "The remaining notes are on the crystal's structure and ground state.", "The ground state's band edges weren't searched for again with spin–orbit coupling, so its gap with that may be too wide.", "Without a U, the gap in r²SCAN of a compound with moments on an open d shell can be several times too narrow."]}, "run_times": {"this_property": ["The learned potential PET-OMat, relaxations of a supercell with a vacancy (113 atoms, 1 defect position): 2.3 min on 16 vCPUs (AMD EPYC).", "r²SCAN relaxation in a fixed cell, 13 runs (113 atoms, 8 k-points, spin-polarised): from 2.1 min (8 steps) to 23 min (27 steps) on 16 vCPUs, summing to 99 min.", "r²SCAN single point, 14 runs (spin-polarised): from 73 s (113 atoms, 8 k-points) to 17 min (114 atoms, 36 k-points) on 16 vCPUs, summing to 48 min.", "r²SCAN single point (38 atoms, 108 k-points, spin-polarised): 67 s on 16 vCPUs (AMD EPYC).", "r²SCAN single point (38 atoms, 24 k-points, spin-polarised): 72 s on 4 vCPUs (AMD EPYC).", "r²SCAN single point (113 atoms, 8 k-points, spin-polarised): 4.8 min on 16 vCPUs (AMD EPYC).", "r²SCAN relaxation in a fixed cell (114 atoms, 8 k-points, spin-polarised, 11 steps): 64 min on 16 vCPUs (Intel Xeon).", "Together these used 59 vCPU-hours.", "Its runs, timed or not, include those on the perfect crystal, but not any shared ones behind its element's energy."]}}